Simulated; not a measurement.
{"material": "amorphous As₄₂Ge₂₃Te₃₅", "family": "selector and phase-change alloys", "design": {"base": "As", "second": "Ge", "second_percent": 23, "third": "Te", "third_percent": 35, "fourth": null, "fourth_percent": 0}, "nominal_atomic_percent": {"As": 42.0, "Ge": 23.0, "Te": 35.0}, "method": "One cell of this glass, which learned potentials quenched from the melt and DFT then relaxed. One cell's values scatter about the glass's. The melts were cooled under a load, which was chosen to bring six trial glasses near their measured densities. So fast a quench leaves more disorder than a real glass has, and the composition may really crystallise or unmix. VASP then calculated the cells in r²SCAN+rVV10 at one k-point, without spin. A cell counts as relaxed if no force is over 0.15 eV/Å. A learned potential proposes how the ions follow a strain or a field, and directions in which it slides are pinned. That can leave one cell's modulus a fifth too high. The moduli are Voigt's averages, an upper bound. Neighbours are counted within 0.4 Å of the sum of their covalent radii but not across four-membered rings, and their means are over the atoms. The mean bond length averages each kind of bond's median. The formation energy is from the elements' crystals and molecules, whose runs had their own cutoff and k-meshes, with no correction. The electrons' responses are plain r²SCAN's. The spectrum is of independent electrons on a finer mesh, with the empty bands raised by HSE06's shift. Tauc's line is fitted where α is 100,000 to 400,000 per cm. The index is at 1550 nm, from that spectrum alone. The index leaves out the defects' absorption, below the Tauc gap or under 0.25 eV in r²SCAN. A nearly gapless cell's index can be a fifth from the others'.", "check_against_measurements": {"summary": "Against measurements on chalcogenide films and glasses, this method's mean error, and its root-mean-square error in a change, were: density 3% low and 4% (32 cases, and 1 with no value); Young's modulus 14% low and 20% (32 cases); index 7% high and 11% (18 cases); dielectric constant κ 4% high and 24% (8 cases, and 2 with no value); Tauc gap 22% low and 29% (27 cases). Over amorphous materials of all sorts, they were 1% high and 2% for 50 bond lengths, and 1% high and 13% for 53 coordination numbers. Between like materials the Tauc gap did no better than predicting no change. There were too few cases to judge dielectric constant κ. No formation energy or thermal conductivity was compared.", "properties": {"density": {"bar": "met", "least_change_taken_as_resolved": "10%"}, "Young's modulus": {"bar": "missed, with an error in a change of 20%, against a bar of 13% and 44% for predicting no change", "least_change_taken_as_resolved": "22%"}, "refractive index": {"bar": "missed, with an error in a change of 11%, against a bar of 3.5% and 22% for predicting no change", "least_change_taken_as_resolved": "13%"}, "mean bond length": {"bar": "missed, with an error in a change of 2.7% among films, against a bar of 2% and 22% for predicting no change", "least_change_taken_as_resolved": "4%"}, "mean coordination number": {"bar": "missed, with an error in a change of 13% (15% among films), against a bar of 10% and 69% for predicting no change", "least_change_taken_as_resolved": "17%"}}, "failed": {"Tauc gap, between like materials": "an error in a change of 29%, against a bar of 9% and 24% for predicting no change"}}, "atoms_in_the_cell": {"As": 42, "Ge": 23, "Te": 35}, "density_g_per_cm3": 5.165, "youngs_modulus_gpa": 27.85, "mean_coordination": 2.88, "mean_bond_length_angstrom": 2.562, "formation_energy_ev_per_atom": 0.083, "static_dielectric_constant": 18.156, "refractive_index": 4.157, "tauc_gap_ev": 0.717, "bulk_modulus_gpa": 20.235, "shear_modulus_gpa": 10.959, "electronic_dielectric_constant": 14.017, "hse06_gap_between_levels_at_gamma_ev": 0.675, "failures": [], "structure_from_the_learned_potential": {"cubic_cell_side_angstrom": 14.408, "positions_angstrom": {"As": [[14.321, 6.812, 3.649], [12.855, 10.532, 5.387], [14.389, 5.248, 11.994], [13.656, 10.588, 9.289], [6.373, 8.71, 2.507], [11.211, 10.441, 8.946], [2.398, 4.773, 11.644], [0.07, 11.519, 7.081], [4.714, 2.593, 4.346], [0.891, 11.732, 12.716], [12.451, 12.503, 3.909], [2.508, 4.628, 9.196], [12.093, 6.878, 2.581], [5.403, 0.775, 10.881], [4.201, 0.063, 8.844], [11.114, 11.19, 2.307], [3.361, 7.018, 11.747], [1.746, 8.573, 0.293], [1.483, 2.159, 6.744], [10.201, 5.566, 5.759], [13.593, 13.825, 7.44], [2.312, 12.846, 9.085], [11.007, 4.873, 3.51], [7.678, 0.305, 3.196], [6.896, 3.749, 4.764], [13.308, 4.633, 9.798], [3.702, 3.333, 6.505], [0.507, 5.739, 8.333], [1.187, 13.64, 11.118], [5.134, 3.072, 10.003], [11.262, 12.034, 13.004], [6.044, 0.647, 5.079], [8.374, 11.932, 0.459], [1.244, 8.244, 12.24], [2.734, 10.213, 12.173], [2.001, 12.943, 0.118], [11.128, 13.505, 7.446], [0.178, 4.268, 6.384], [12.928, 5.996, 0.382], [8.73, 8.008, 2.821], [12.053, 6.92, 6.683], [10.531, 13.111, 0.77]], "Ge": [[11.108, 2.354, 11.891], [0.776, 6.511, 1.306], [12.971, 3.548, 0.667], [11.627, 6.344, 9.093], [8.539, 1.009, 9.229], [13.592, 13.041, 9.83], [10.489, 13.476, 5.04], [4.431, 13.501, 4.123], [0.911, 12.203, 2.316], [4.975, 8.959, 7.118], [3.765, 0.314, 12.769], [14.264, 9.258, 3.615], [9.065, 5.665, 2.172], [8.544, 7.267, 5.121], [6.442, 6.059, 5.455], [7.617, 6.041, 9.829], [3.666, 7.082, 14.202], [10.821, 8.377, 10.235], [3.032, 10.576, 9.758], [5.654, 12.68, 8.089], [6.323, 13.401, 0.352], [1.603, 1.637, 1.605], [11.154, 9.24, 6.8]], "Te": [[1.967, 14.374, 3.854], [10.822, 1.63, 8.051], [6.143, 7.796, 0.045], [6.307, 4.745, 11.699], [9.892, 1.408, 4.074], [2.41, 8.717, 8.059], [9.982, 8.536, 14.128], [11.466, 13.963, 11.137], [8.732, 11.74, 12.292], [10.62, 2.484, 0.168], [8.568, 1.346, 11.798], [5.638, 10.437, 9.516], [5.034, 11.969, 2.144], [5.429, 1.408, 0.234], [2.904, 4.981, 1.138], [8.571, 9.446, 6.501], [8.269, 12.302, 4.159], [9.738, 4.616, 9.453], [2.331, 5.216, 5.227], [5.202, 12.366, 12.653], [8.215, 12.97, 8.334], [5.666, 6.27, 7.96], [4.248, 11.731, 6.06], [9.731, 5.689, 14.074], [14.369, 2.754, 12.996], [8.282, 8.337, 10.795], [4.676, 7.396, 4.128], [2.233, 10.172, 3.711], [6.981, 4.159, 2.187], [13.331, 10.143, 1.263], [14.199, 14.328, 0.41], [12.145, 8.548, 12.456], [1.476, 2.22, 9.357], [13.996, 2.879, 2.945], [6.863, 2.655, 8.095]]}}, "structure_relaxed_by_dft": {"cubic_cell_side_angstrom": 14.398, "positions_angstrom": {"As": [[14.309, 6.762, 3.689], [12.843, 10.549, 5.319], [0.013, 5.205, 12.065], [13.673, 10.608, 9.23], [6.345, 8.772, 2.56], [11.226, 10.461, 8.989], [2.434, 4.734, 11.677], [0.069, 11.496, 7.007], [4.754, 2.593, 4.392], [0.818, 11.741, 12.62], [12.481, 12.535, 3.847], [2.543, 4.633, 9.225], [12.065, 6.849, 2.646], [5.481, 0.7, 10.834], [4.214, 0.061, 8.81], [11.182, 11.155, 2.238], [3.409, 6.992, 11.694], [1.638, 8.467, 0.216], [1.501, 2.171, 6.739], [10.172, 5.6, 5.856], [13.618, 13.846, 7.335], [2.348, 12.838, 9.053], [10.972, 4.847, 3.608], [7.607, 0.33, 3.107], [6.967, 3.727, 4.816], [13.358, 4.604, 9.864], [3.716, 3.38, 6.527], [0.524, 5.776, 8.399], [1.213, 13.661, 11.061], [5.119, 3.063, 10.068], [11.222, 11.962, 12.769], [6.103, 0.648, 5.114], [8.32, 11.875, 0.339], [1.237, 8.155, 12.115], [2.659, 10.184, 12.181], [1.911, 12.976, 0.062], [11.164, 13.527, 7.345], [0.158, 4.314, 6.438], [12.876, 5.948, 0.444], [8.687, 8.017, 2.85], [12.059, 6.922, 6.723], [10.54, 12.969, 0.593]], "Ge": [[11.076, 2.46, 11.839], [0.76, 6.415, 1.333], [12.891, 3.501, 0.736], [11.622, 6.308, 9.15], [8.501, 1.026, 9.143], [13.598, 13.085, 9.756], [10.489, 13.51, 4.946], [4.414, 13.545, 4.175], [0.9, 12.161, 2.283], [5.006, 8.934, 7.185], [3.72, 0.307, 12.636], [14.336, 9.219, 3.644], [9.053, 5.647, 2.224], [8.505, 7.277, 5.16], [6.411, 6.035, 5.478], [7.648, 6.051, 9.945], [3.643, 7.08, 14.168], [10.871, 8.383, 10.285], [3.033, 10.562, 9.781], [5.648, 12.656, 8.028], [6.337, 13.496, 0.309], [1.523, 1.556, 1.636], [11.147, 9.242, 6.853]], "Te": [[1.972, 0.045, 3.973], [10.793, 1.641, 7.928], [6.052, 7.994, 0.065], [6.34, 4.708, 11.776], [9.914, 1.407, 3.868], [2.431, 8.658, 8.107], [10.054, 8.554, 14.269], [11.478, 14.03, 11.039], [8.661, 11.752, 12.144], [10.483, 2.528, 0.122], [8.573, 1.382, 11.732], [5.647, 10.433, 9.517], [5.225, 12.037, 2.229], [5.247, 1.455, 0.216], [2.912, 4.932, 1.078], [8.571, 9.451, 6.541], [8.275, 12.329, 4.011], [9.742, 4.556, 9.612], [2.29, 5.193, 5.181], [5.128, 12.355, 12.679], [8.22, 12.957, 8.288], [5.696, 6.269, 8.032], [4.257, 11.663, 6.014], [9.7, 5.708, 14.092], [14.314, 2.699, 13.068], [8.326, 8.388, 10.863], [4.654, 7.401, 4.127], [2.343, 10.071, 3.592], [6.989, 4.112, 2.232], [13.437, 10.145, 1.252], [14.05, 14.243, 0.521], [12.174, 8.492, 12.543], [1.499, 2.224, 9.347], [13.898, 2.784, 3.02], [6.783, 2.714, 8.089]]}}, "run_times": ["melt and quench on a learned NEP in LAMMPS, and an anneal on PET-MAD-S 1.6, 6 runs (100 atoms): 1,188 to 1,292 s each on 4 vCPUs (AMD EPYC).", "r²SCAN+rVV10 relaxation in VASP, 6 runs (100 atoms): 421 to 1,160 s each on 16 vCPUs (AMD EPYC, Intel Xeon).", "r²SCAN response to a field in VASP, 3 runs (100 atoms): 1,868 to 2,933 s each on 16 vCPUs (AMD EPYC).", "r²SCAN+rVV10 force constants in VASP, 3 runs (100 atoms): 409 to 647 s each on 16 vCPUs (AMD EPYC).", "r²SCAN+rVV10 elastic constants in VASP, 6 runs (100 atoms): 567 to 1,071 s each on 16 vCPUs (AMD EPYC, Intel Xeon).", "HSE06 levels in VASP, 4 runs (100 atoms): 185 to 255 s each on 16 vCPUs (AMD EPYC).", "r²SCAN optical spectrum in VASP, 4 runs (100 atoms): 339 to 591 s each on 16 vCPUs (AMD EPYC, Intel Xeon).", "r²SCAN response to a field in VASP, with no result: 65 s on 16 vCPUs (Intel Xeon)."]}